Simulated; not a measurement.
{"property": "XPS core-level shifts at a defect", "host": "Hf₀.₅Zr₀.₅O₂ in hafnia's polar orthorhombic form, with Hf and Zr in alternate (001) planes", "formula": "HfZrO4", "space_group": "Pc", "defect": "Ge on a site of Hf", "symbol": "Ge_Hf(-2)", "charge": -2, "series": ["Core-level shifts of Ge in Hf₀.₅Zr₀.₅O₂ in hafnia's polar orthorhombic form, with Hf and Zr in alternate (001) planes", "Core-level shifts of the host's atoms around a guest on a site of Hf in Hf₀.₅Zr₀.₅O₂ in hafnia's polar orthorhombic form, with Hf and Zr in alternate (001) planes"], "method": "Every value is calculated by DFT, and not measured, in the plane-wave PAW program VASP 6.6.1. The cell has 144 sites, on a lattice from r²SCAN in our DFT code, with one mean-value k-point, a cutoff of 410 eV, a finer grid for the density than usual and the PAW files Ge_d_GW, Hf_sv_GW, O and Zr_sv. The start is the lowest state of this charge in an earlier search of many sites, shapes and spins, in r²SCAN and HSE06. Its relaxation is in the meta-GGA r²SCAN, as a closed shell. That state's bonds, charges and core levels are used to choose at most three atoms, within 5.5 Å of the defect. On that structure, r²SCAN, the screened hybrid HSE06 and the GGA PBEsol give each one's binding energy as the difference of two total energies (ΔSCF), without and with a whole core hole. Its electron leaves the cell, the valence electrons relax, and the atoms and the other core electrons are held. The hole has no spin, and there is no spin–orbit coupling. Such an energy holds a constant of the PAW file, so only its shift is given, from a reference in the same supercell. Our own code aligns each cell with the perfect one by its far atoms' core levels, and takes out the potential of a charged defect's images, as Kumagai and Oba's point charges (Phys. Rev. B 89, 195205) in the crystal's calculated static permittivity. Bader charges are from critic2, with the smooth valence density summed in the whole density's basins, so they can differ from all-electron ones. The warm-ups start from neutral atoms' density, which in a charged cell draws a harmless warning from VASP's mixer (BRMIX).", "definitions": "A positive shift is to a higher binding energy. It's that between two peaks of one sample, with one Fermi level, in the limit of few defects. A defect that moves the Fermi level also moves all the peaks together, which isn't counted. A charged defect's own potential is counted, with no screening by free carriers or by a nearby defect of the other sign. The initial-state part is from the Kohn–Sham core level in the ground state, and the screening part is the rest, which is negative where the electrons screen the hole better than at the reference. The final state is the one that an SCF with a closed shell reached, and there are no satellites, widths or intensities. Few atoms lie beside a dilute defect, so a shift doesn't show that its peak could be seen. A small v is a vacancy.", "lab_check": "This method missed its lab check, whose mark was a mean miss of 25%. On 36 shifts of a host's atom with one or two known bonds changed, r²SCAN's mean miss was 0.63 eV, or 56% of the measured shifts' mean size (59% in HSE06 and 52% in PBEsol). Of the 34 that were measured at 0.3 eV or more, it gave 33 the right sign and 1 almost no shift, but it gave the smaller shift of Si–H in silicon the wrong sign. All are lines of O, C, Si, Ge or As, so no metal's line was checked, and none was measured at a lone defect in a bulk crystal. They are of the same bond at a surface, at an interface or in a film, where its strain, screening and charge differ. Our shift was too large in 13 of the 14 where our defect was charged (mostly O–H), and too small in 15 of the 22 where it was neutral. On 6 shifts between two forms of a guest, mostly in heavily doped or implanted samples, r²SCAN's mean miss was 2.55 eV (89%), with every sign right. Most of that miss is from two shifts in SiO₂ between forms of opposite charge, which it made about 2.5 times too large.", "known_error": "In our tests in r²SCAN, a cell about twice as large moved 35 shifts at 16 charged defects by a mean 0.02 eV (1.5% of their mean size) and at most 0.08, and 12 shifts at 6 neutral ones by a mean 0.04 eV (6%) and at most 0.15, at a deep defect in silicon. A cutoff of 600 eV with harder PAW files for the light elements moved 20 shifts by a mean 0.01 eV (0.7%). Like atoms' core levels in the perfect cells differ by up to 0.04 eV, and mostly by under 0.01, so a shift of under 0.1 eV means little. Searching 47 defects again, with three times the random moves, found a state that was over 0.1 eV lower at 5 of their 154 stable charges (3%), all in oxides.", "lines": [{"line": "Ge 2p", "atom": "Ge1", "which": "the defect's own Ge", "neighbours_in_r²SCAN": "5 O at 1.96 to 2.54 Å", "Bader_charge_in_r²SCAN_e": 1.41, "against": "the line of Ge_Hf(0) in the same crystal", "shift_eV": {"r²SCAN": -2.03, "HSE06": -2.09, "PBEsol": -1.84}, "agreement_between_methods": "The three methods agree on the sign. They span 0.25 eV, or 13% of their mean size.", "parts_in_r²SCAN_eV": {"initial_state": -2.05, "screening": 0.02}, "alignment_and_images_included_in_r²SCAN_eV": -0.27, "reference_sites_in_r²SCAN": [{"neighbours": "6 O at 1.86 to 2.20 Å", "Bader_charge_e": 2.47}]}, {"line": "O 1s", "atom": "O2", "which": "the O whose bonds the defect changes most, or one of several such, which is on or near a site of its own, 2.0 Å from the nearest part of the defect", "neighbours_in_r²SCAN": "1 Ge at 1.96 Å, 1 Hf at 2.08 Å and 1 Zr at 2.11 Å", "Bader_charge_in_r²SCAN_e": -1.32, "against": "the line of O on the same kind of site in the perfect crystal", "shift_eV": {"r²SCAN": -0.45, "HSE06": -0.5, "PBEsol": -0.43}, "shift_from_the_mean_line_of_all_its_sites_eV": {"r²SCAN": -0.67, "HSE06": -0.74, "PBEsol": -0.66}, "agreement_between_methods": "The three methods agree on the sign. They span 0.07 eV, or 15% of their mean size.", "parts_in_r²SCAN_eV": {"initial_state": -0.28, "screening": -0.17}, "alignment_and_images_included_in_r²SCAN_eV": -0.35, "reference_sites_in_r²SCAN": [{"share": 0.25, "neighbours": "2 Hf at 2.12 to 2.24 Å and 2 Zr at 2.15 to 2.26 Å", "Bader_charge_e": -1.34, "shift_from_the_mean_eV": 0.21}, {"share": 0.25, "neighbours": "2 Hf at 2.13 to 2.25 Å and 2 Zr at 2.13 to 2.26 Å", "Bader_charge_e": -1.35, "shift_from_the_mean_eV": 0.23}, {"is_this_atom's": true, "share": 0.25, "neighbours": "2 Hf at 2.04 to 2.13 Å and 1 Zr at 2.17 Å", "Bader_charge_e": -1.33, "shift_from_the_mean_eV": -0.22}, {"share": 0.25, "neighbours": "2 Zr at 2.04 to 2.16 Å and 1 Hf at 2.13 Å", "Bader_charge_e": -1.32, "shift_from_the_mean_eV": -0.22}]}, {"line": "O 1s", "atom": "O7", "which": "of the O at and around the defect, the one with the largest initial-state shift, which is on or near a site of its own, 2.7 Å from the nearest part of the defect", "neighbours_in_r²SCAN": "2 Zr at 2.06 to 2.18 Å, 1 Hf at 2.07 Å and 1 Ge at 2.66 Å", "Bader_charge_in_r²SCAN_e": -1.31, "against": "the line of O on the same kind of site in the perfect crystal", "shift_eV": {"r²SCAN": -1.0, "HSE06": -1.05, "PBEsol": -0.93}, "shift_from_the_mean_line_of_all_its_sites_eV": {"r²SCAN": -0.78, "HSE06": -0.8, "PBEsol": -0.7}, "agreement_between_methods": "The three methods agree on the sign. They span 0.12 eV, or 12% of their mean size.", "parts_in_r²SCAN_eV": {"initial_state": -0.85, "screening": -0.15}, "alignment_and_images_included_in_r²SCAN_eV": -0.34, "reference_sites_in_r²SCAN": [{"share": 0.25, "neighbours": "2 Hf at 2.12 to 2.24 Å and 2 Zr at 2.15 to 2.26 Å", "Bader_charge_e": -1.34, "shift_from_the_mean_eV": 0.21}, {"is_this_atom's": true, "share": 0.25, "neighbours": "2 Hf at 2.13 to 2.25 Å and 2 Zr at 2.13 to 2.26 Å", "Bader_charge_e": -1.35, "shift_from_the_mean_eV": 0.23}, {"share": 0.25, "neighbours": "2 Hf at 2.04 to 2.13 Å and 1 Zr at 2.17 Å", "Bader_charge_e": -1.33, "shift_from_the_mean_eV": -0.22}, {"share": 0.25, "neighbours": "2 Zr at 2.04 to 2.16 Å and 1 Hf at 2.13 Å", "Bader_charge_e": -1.32, "shift_from_the_mean_eV": -0.22}]}], "structure_in_r²SCAN": {"shape": "One Ge lies on a 7-fold site of Hf, with 5 O at 1.96 to 2.54 Å.", "largest_force_eV_per_Å": 0.02, "triplet_above_the_closed_shell_at_this_structure_and_k_point_eV": 2.66, "nearest_and_most_shifted_atoms": {"columns": "atom, x, y and z (Å from the defect's middle), Bader charge (e), and initial-state shift (eV; Ge 2p, Hf 4f, O 1s and Zr 3d) from its own site in the perfect crystal, or for one of the defect's own atoms from its reference", "rows": ["Ge1 0.000 0.000 0.000 +1.41 -2.05", "O2 -0.895 1.595 -0.706 -1.32 -0.28", "O3 0.522 0.768 1.823 -1.32 -0.16", "O4 1.757 0.796 -0.806 -1.32 -0.27", "O5 -1.560 -1.317 1.312 -1.30 -0.70", "O6 1.289 -1.737 1.325 -1.30 -0.63", "O7 1.247 -1.865 -1.431 -1.31 -0.85", "O8 -1.788 -1.444 -1.417 -1.29 -0.68", "O9 -2.157 1.457 1.789 -1.33 -0.27", "Zr10 2.250 -0.289 2.494 +2.66 -0.35", "O11 0.489 0.729 -3.305 -1.33 -0.27", "Zr12 2.258 -0.299 -2.553 +2.68 -0.34", "Zr13 -0.382 2.434 2.508 +2.66 -0.32", "Zr14 -0.353 2.424 -2.565 +2.66 -0.32", "Hf15 2.613 2.439 -0.033 +2.64 -0.31", "Zr16 -0.369 -2.586 2.468 +2.66 -0.36", "Zr17 -0.353 -2.589 -2.515 +2.68 -0.37", "Hf18 2.598 -2.600 -0.042 +2.65 -0.48", "Hf19 -2.673 -2.612 -0.012 +2.66 -0.46", "Zr20 -3.002 -0.281 -2.572 +2.66 -0.41"]}, "references": {"Ge_Hf(0)": "One Ge lies on a 7-fold site of Hf, with 6 O at 1.86 to 2.20 Å."}, "primitive_cell_Å": ["0.0000 5.0511 0.0000", "-0.0077 0.0000 5.0781", "5.2654 0.0000 -0.0080"], "supercell_matrix": [[-2, 1, -1], [1, -2, -1], [-1, -2, 1]], "nearest_image_Å": 12.5}, "run_times": ["r²SCAN relaxation in VASP, with core levels and a triplet's single point, 2 runs (144 atoms): 981 to 998 s each on 16 vCPUs (AMD EPYC, Intel Xeon).", "r²SCAN relaxation of the perfect cell in VASP, with core levels (144 atoms): 273 s on 16 vCPUs (Intel Xeon).", "r²SCAN single point in VASP, and its Bader charges in critic2, 3 runs (144 atoms): 282 to 525 s each on 16 vCPUs (AMD EPYC, Intel Xeon).", "r²SCAN single points without a core hole and with each, in VASP, from a semilocal warm-up, 3 runs (144 atoms): 330 to 970 s each on 16 vCPUs (AMD EPYC).", "HSE06 single point without a core hole, in VASP, from a semilocal warm-up, 3 runs (144 atoms): 1,061 to 1,472 s each on 16 vCPUs (AMD EPYC, Intel Xeon).", "HSE06 single point with a core hole, in VASP, from a semilocal warm-up, 8 runs (144 atoms): 854 to 1,958 s each on 16 vCPUs (AMD EPYC, Intel Xeon).", "PBEsol single points without a core hole and with each, in VASP, from a semilocal warm-up, 3 runs (144 atoms): 253 to 646 s each on 16 vCPUs (AMD EPYC).", "PBEsol single point without a core hole, in VASP, from a semilocal warm-up (144 atoms): 182 s on 16 vCPUs (AMD EPYC)."]}